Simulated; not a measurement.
{"property": "core-level binding energies and their shifts (XPS)", "surface": "bare RuAl(110)", "species": "MoO2Cl2 (dichlorodioxomolybdenum), adsorbed whole. Its Mo is bonded to 1 Al and 2 Ru of the surface; 1 of its Cl is bonded to 1 Ru of the surface; 1 of its O is bonded to 1 Al and 1 Ru of the surface; 1 of its Cl is bonded to 1 Al and 2 Ru of the surface.", "structure_from": "r²SCAN+rVV10 in our DFT code relaxed it, after a search with a learned potential. It's the lowest structure found in which the adsorbate stays whole, but the search also met a lower product of a reaction. In that functional it lies at -3.25 eV from the clean slab and the free adsorbate.", "series": ["Core levels after adsorption of compounds of Mo on bare RuAl(110), changing the ligands", "Core levels after adsorption of MoO2Cl2 on bare silicides and aluminides, changing the compound"], "slab": "The slab was cut from the bulk crystal, with 4 atomic layers. The lowest 2 are held at the bulk's places. Here its cell has 32 Ru, 32 Al, Mo, 2 O and 2 Cl in all, on 1.00 nm², which makes 1.00 of the added species per nm².", "definition": "A binding energy is the energy that takes one electron out of that atom's core shell, with the other electrons relaxed and the nuclei held, as in the main line of an X-ray photoelectron spectrum (XPS). It counts from the Fermi level. For a shift from a gas, the clean face's work function is added. A shift is this line less the other, so that a positive one is a higher binding energy. Its initial-state part is the change in the depth of the shell's Kohn–Sham level without a hole, and its final-state part is the rest, which is negative where the hole is better screened. Satellites, multiplets and vibrations are left out.", "method": "Plane-wave PAW DFT in VASP 6.6.1, in r²SCAN, RPBE and PBEsol, all on that one structure, with a cutoff of 450 eV, real-space projectors, Gaussian smearing of 0.15 eV, a Γ-centred 3×3 mesh, and the Coulomb kernel cut off across the vacuum. The PAW files are Ru, Al_GW, Mo_sv, O and Cl_GW. Each energy is the difference of two self-consistent total energies, with and without the hole (ΔSCF). The hole is spherical and has no spin, and the rest of the core is frozen. The runs have no spin. The electron goes to the Fermi level. Our own classical correction, for a charge and its mirror image with the calculated dipole, takes out the repulsion of the hole's periodic images. Charges are Bader's, from critic2, and count the hole's own. They're only a rough guide to a shift, since a hole makes its atom's basin swell, and the border between two atoms of one element moves easily. So a species' gain of Bader electrons overstates what the hole draws from the slab, most of all where its atom is bonded to the surface. A bond here is a distance within about 0.4 Å of the sum of two covalent radii.", "scale": "The calculation gives only differences, so each functional is made to match one measured line of each element, which no shift depends on: Mo 3d5/2 at 227.9 eV from the Fermi level in molybdenum (as given by the X-Ray Data Booklet); Cl 2p3/2 at 207.39 eV in HCl gas (as given by Beach, 1985); O 1s at 539.9 eV in H2O gas (as given by Ozaki et al., 2016); Ru 3d5/2 at 280 eV from the Fermi level in ruthenium (as given by the X-Ray Data Booklet); Al 2p3/2 at 72.7 eV from the Fermi level in aluminium (as given by Preobrajenski et al., 2021).", "known_errors": "Our lab check was on faces of metals, clean and with atoms or small molecules. r²SCAN missed 19 measured shifts of the substrate's own top atoms by 0.07 eV on average, or 20% of their mean size (RPBE by 0.06 eV and PBEsol by 0.06 eV), and by 0.1 at most, and had the right sign in 15 of the 15 of 0.2 eV or more. It missed 34 binding energies by 0.20 eV on average, or 0.05% (RPBE by 0.26 eV and PBEsol by 0.27 eV), and by 0.7 at most. In a change of those from one species or surface to another it missed by 0.29 eV, or 23% of the changes' mean size. That met our own marks. It had no case like this one, with such a species on this sort of substrate, so these values' errors may be larger. A transition metal's own line in a compound is less sure: r²SCAN missed 6 measured shifts of Ti, Cr, Fe and Co between gases by 0.45 eV on average, or 18% (HSE06 by 0.30 eV). The scale of Mo, Ru and Al is set in a metallic crystal, and carries over to other materials less well. On such scales r²SCAN's binding energies of gases were off from measurements by -0.1 to +0.1 eV for Sn, -1.2 to -0.3 eV for Ti, -1.1 to -0.3 eV for Cr, +0.3 to +0.4 eV for Fe and +0.2 to +0.9 eV for Co (at most 0.3%), and no other element was tested. A distance between such a line and another element's has that error too, and shifts between like compounds should be surer. On the molecules by which we chose the PAW files, r²SCAN's shifts differed on average from those of all-electron PySCF, whose whole core relaxes, by 0.17 eV for Mo (3%; 4 molecules; 0.04 eV in the final-state part alone), 0.09 eV for Cl (3%; 7 molecules; 0.03 eV in the final-state part alone), 0.03 eV for O (2%; 8 molecules; 0.05 eV in the final-state part alone), 0.34 eV for Ru (5%; 3 molecules; 0.07 eV in the final-state part alone) and 0.15 eV for Al (6%; 6 molecules; 0.09 eV in the final-state part alone). In tests on Al, Cu or Ru, a line moved by 0.02 eV on average and 0.07 at most with the holes twice as far apart, at the same coverage (6 holes, in PBEsol); by 0.01 eV on average and 0.02 at most with a finer k-mesh (6 holes, in PBEsol); by 0.04 eV on average and 0.14 at most with a cutoff of 600 eV and exact projectors (6 holes, in r²SCAN). At the top of a tall species the holes' distance moved one by 0.11 eV. No thicker slab of a metal was tested. No shift of a surface species from a free molecule was checked against measurements, and such a one also has the error of the face's vacuum level. The lines are for this coverage, and include the field of the species in the other cells. In three PBEsol tests outside metals, a quarter of the coverage moved a line by 0.14 to 0.37 eV, or 14 to 27% of the species' change to the vacuum level. A line also depends on its structure: bonds 0.02 Å shorter moved one molecule's Hf 4f by 0.22 eV.", "doubts_on_the_structure": ["It counts as whole, but has 1 Mo–Cl bond stretched by over 18%, and so has gone part of the way to a reaction."], "not_calculated": "The lines of 1 further sort of atom in or beside the species.", "substrate": {"about": "Its own lines are of a hole in a supercell of 128 atoms of the bulk crystal, at the slab's calculated lattice. The scales' crystals have lattices of their own, so even a pure metal's line can differ a little from the one that sets its scale.", "binding_energy_eV": {"Ru 3d5/2": {"r²SCAN": 278.67, "RPBE": 278.71, "PBEsol": 278.68}, "Al 2p3/2": {"r²SCAN": 71.62, "RPBE": 71.71, "PBEsol": 71.67}}, "clean_face's_work_function_eV": {"r²SCAN": 4.75, "RPBE": 4.58, "PBEsol": 4.8}, "work_function_with_the_species_in_r²SCAN_eV": 4.92}, "lines": [{"line": "Mo 3d5/2", "atom": "Mo1", "which_is": "Mo in MoO2Cl2, bonded to 2 O and 2 Cl, and to 2 Ru and Al of the surface", "atoms_like_it_with_itself": 1, "bond_lengths_ang": {"O": [1.67, 1.95], "Cl": [2.4, 2.78], "surface Ru": [2.5, 2.73], "surface Al": [2.94]}, "height_over_the_clean_face's_outermost_heavy_atom_ang": 2.2, "binding_energy_eV": {"r²SCAN": 229.46, "RPBE": 229.31, "PBEsol": 229.28}, "shifts": [{"from": "free MoO2Cl2's Mo bonded to 2 O and 2 Cl", "eV": {"r²SCAN": -5.41, "RPBE": -5.26, "PBEsol": -5.06}, "initial-state_part_in_r²SCAN_eV": -1.55, "final-state_part_in_r²SCAN_eV": -3.86}], "in_r²SCAN": {"bader_charge_without_and_with_the_hole_e": [1.77, 1.35], "species'_gain_of_bader_electrons_with_the_hole": 1.18, "correction_for_the_hole's_images_already_included_eV": 0.0}}, {"line": "Cl 2p3/2", "atom": "Cl2", "which_is": "Cl in MoO2Cl2, bonded to Mo, and to Al and 2 Ru of the surface", "atoms_like_it_with_itself": 1, "bond_lengths_ang": {"Mo": [2.78], "surface Al": [2.46], "surface Ru": [2.56, 2.68]}, "height_over_the_clean_face's_outermost_heavy_atom_ang": 2.0, "binding_energy_eV": {"r²SCAN": 199.2, "RPBE": 199.21, "PBEsol": 199.27}, "shifts": [{"from": "free MoO2Cl2's Cl bonded to Mo", "eV": {"r²SCAN": -2.6, "RPBE": -2.64, "PBEsol": -2.5}, "initial-state_part_in_r²SCAN_eV": 0.26, "final-state_part_in_r²SCAN_eV": -2.86}], "in_r²SCAN": {"bader_charge_without_and_with_the_hole_e": [-0.67, -0.12], "species'_gain_of_bader_electrons_with_the_hole": 0.6, "correction_for_the_hole's_images_already_included_eV": -0.01}}, {"line": "O 1s", "atom": "O3", "which_is": "O in MoO2Cl2, bonded to Mo, and to Al and Ru of the surface", "atoms_like_it_with_itself": 1, "bond_lengths_ang": {"Mo": [1.95], "surface Al": [1.88], "surface Ru": [2.1]}, "height_over_the_clean_face's_outermost_heavy_atom_ang": 1.6, "binding_energy_eV": {"r²SCAN": 530.13, "RPBE": 530.18, "PBEsol": 530.39}, "shifts": [{"from": "free MoO2Cl2's O bonded to Mo", "eV": {"r²SCAN": -3.52, "RPBE": -3.49, "PBEsol": -3.28}, "initial-state_part_in_r²SCAN_eV": -0.74, "final-state_part_in_r²SCAN_eV": -2.78}], "in_r²SCAN": {"bader_charge_without_and_with_the_hole_e": [-1.21, -0.81], "species'_gain_of_bader_electrons_with_the_hole": 0.71, "correction_for_the_hole's_images_already_included_eV": 0.0}}, {"line": "Cl 2p3/2", "atom": "Cl4", "which_is": "Cl in MoO2Cl2, bonded to Mo, and to Ru of the surface", "atoms_like_it_with_itself": 1, "bond_lengths_ang": {"Mo": [2.4], "surface Ru": [2.41]}, "height_over_the_clean_face's_outermost_heavy_atom_ang": 2.5, "binding_energy_eV": {"r²SCAN": 198.9, "RPBE": 198.95, "PBEsol": 199.0}, "shifts": [{"from": "free MoO2Cl2's Cl bonded to Mo", "eV": {"r²SCAN": -2.9, "RPBE": -2.9, "PBEsol": -2.77}, "initial-state_part_in_r²SCAN_eV": -0.2, "final-state_part_in_r²SCAN_eV": -2.7}], "in_r²SCAN": {"bader_charge_without_and_with_the_hole_e": [-0.52, -0.03], "species'_gain_of_bader_electrons_with_the_hole": 0.67, "correction_for_the_hole's_images_already_included_eV": -0.01}}, {"line": "O 1s", "atom": "O5", "which_is": "O in MoO2Cl2, bonded to Mo", "atoms_like_it_with_itself": 1, "bond_lengths_ang": {"Mo": [1.67]}, "height_over_the_clean_face's_outermost_heavy_atom_ang": 3.2, "binding_energy_eV": {"r²SCAN": 529.99, "RPBE": 530.03, "PBEsol": 530.16}, "shifts": [{"from": "free MoO2Cl2's O bonded to Mo", "eV": {"r²SCAN": -3.65, "RPBE": -3.64, "PBEsol": -3.5}, "initial-state_part_in_r²SCAN_eV": -0.66, "final-state_part_in_r²SCAN_eV": -2.99}], "in_r²SCAN": {"bader_charge_without_and_with_the_hole_e": [-0.78, -0.58], "species'_gain_of_bader_electrons_with_the_hole": 0.92, "correction_for_the_hole's_images_already_included_eV": -0.01}}, {"line": "Ru 3d5/2", "atom": "Ru6", "which_is": "surface Ru bonded to 6 Al and 4 Ru, and to O and Mo of the species", "atoms_like_it_with_itself": 1, "bond_lengths_ang": {"Al": [2.58, 2.58, 2.58, 2.62, 2.66, 2.67], "Ru": [2.89, 2.92, 2.94, 2.98], "species O": [2.1], "species Mo": [2.5]}, "height_over_the_clean_face's_outermost_heavy_atom_ang": 0.0, "binding_energy_eV": {"r²SCAN": 279.22, "RPBE": 279.23, "PBEsol": 279.2}, "shifts": [{"from": "the substrate's own line", "eV": {"r²SCAN": 0.55, "RPBE": 0.52, "PBEsol": 0.52}, "initial-state_part_in_r²SCAN_eV": 0.6, "final-state_part_in_r²SCAN_eV": -0.05}], "in_r²SCAN": {"bader_charge_without_and_with_the_hole_e": [-1.32, -1.28], "correction_for_the_hole's_images_already_included_eV": 0.0}}, {"line": "Al 2p3/2", "atom": "Al7", "which_is": "surface Al bonded to 6 Ru and 4 Al, and to Cl and Mo of the species", "atoms_like_it_with_itself": 1, "bond_lengths_ang": {"Ru": [2.41, 2.44, 2.56, 2.57, 2.64, 2.67], "Al": [2.83, 2.84, 2.92, 3.0], "species Cl": [2.46], "species Mo": [2.94]}, "height_over_the_clean_face's_outermost_heavy_atom_ang": -0.2, "binding_energy_eV": {"r²SCAN": 72.21, "RPBE": 72.28, "PBEsol": 72.24}, "shifts": [{"from": "the substrate's own line", "eV": {"r²SCAN": 0.59, "RPBE": 0.57, "PBEsol": 0.57}, "initial-state_part_in_r²SCAN_eV": 0.72, "final-state_part_in_r²SCAN_eV": -0.13}], "in_r²SCAN": {"bader_charge_without_and_with_the_hole_e": [1.97, 0.59], "correction_for_the_hole's_images_already_included_eV": 0.0}}, {"line": "Ru 3d5/2", "atom": "Ru8", "which_is": "surface Ru bonded to 6 Al and 4 Ru, and to Cl and Mo of the species", "atoms_like_it_with_itself": 1, "bond_lengths_ang": {"Al": [2.56, 2.58, 2.64, 2.66, 2.75, 2.81], "Ru": [2.94, 3.01, 3.14, 3.19], "species Cl": [2.41], "species Mo": [2.73]}, "height_over_the_clean_face's_outermost_heavy_atom_ang": 0.3, "binding_energy_eV": {"r²SCAN": 279.18, "RPBE": 279.19, "PBEsol": 279.17}, "shifts": [{"from": "the substrate's own line", "eV": {"r²SCAN": 0.52, "RPBE": 0.48, "PBEsol": 0.49}, "initial-state_part_in_r²SCAN_eV": 0.6, "final-state_part_in_r²SCAN_eV": -0.08}], "in_r²SCAN": {"bader_charge_without_and_with_the_hole_e": [-1.35, -1.25], "correction_for_the_hole's_images_already_included_eV": 0.0}}, {"line": "Ru 3d5/2", "atom": "Ru9", "which_is": "surface Ru bonded to 6 Al and 4 Ru, and to Cl of the species", "atoms_like_it_with_itself": 2, "bond_lengths_ang": {"Al": [2.52, 2.57, 2.58, 2.6, 2.61, 2.62], "Ru": [2.87, 2.97, 3.03, 3.05], "species Cl": [2.68]}, "height_over_the_clean_face's_outermost_heavy_atom_ang": 0.0, "binding_energy_eV": {"r²SCAN": 278.57, "RPBE": 278.6, "PBEsol": 278.6}, "shifts": [{"from": "the substrate's own line", "eV": {"r²SCAN": -0.09, "RPBE": -0.1, "PBEsol": -0.08}, "initial-state_part_in_r²SCAN_eV": 0.02, "final-state_part_in_r²SCAN_eV": -0.11}], "in_r²SCAN": {"bader_charge_without_and_with_the_hole_e": [-1.6, -1.44], "correction_for_the_hole's_images_already_included_eV": 0.0}}], "agreement_of_the_functionals": {"shifts_whose_sign_they_agree_on": 8, "shifts_whose_sign_they_disagree_on": 0, "other_shifts_within_0.1_eV_of_zero_in_one_or_more": 1, "their_mean_span": "0.13 eV, or 6% of the shifts' mean size"}, "clean_face's_top_atoms'_binding_energies_in_r²SCAN_eV": ["Ru bonded to 6 Al and 4 Ru, 0.0 Å deep: 278.53", "Al bonded to 6 Ru and 4 Al, 0.0 Å deep: 71.71", "Al bonded to 8 Ru and 6 Al, 2.1 Å deep: 71.68", "Ru bonded to 8 Al and 6 Ru, 2.1 Å deep: 278.81"], "structure": {"about": "In Å, with z along the outward normal. The atoms with lines are numbered, and the rest of the species and the slab's nearest atoms follow.", "cell_ang": [[11.907, 0.0, 0.0], [-5.954, 8.42, 0.0], [0.0, 0.0, 20.0]], "atoms": ["Mo1 0.00 0.00 0.00", "Cl2 -0.36 2.75 -0.22", "O3 1.71 0.69 -0.63", "Cl4 -2.37 0.14 0.35", "O5 0.32 -1.29 1.02", "Ru6 1.05 -0.54 -2.20", "Al7 -0.51 1.62 -2.40", "Ru8 -1.88 -0.49 -1.92", "Ru9 -1.91 3.76 -2.16", "Al 2.47 1.71 -2.01", "Ru -1.96 1.61 -4.32", "Ru 1.07 1.61 -4.26", "Al -3.43 5.77 -2.24", "Ru 0.96 3.79 -2.15", "Al -0.45 3.74 -4.29", "Al -0.47 -0.49 -4.29", "Al -0.45 -2.63 -2.19", "Al -0.47 5.93 -2.23", "Al -3.42 1.65 -2.24", "Al 2.55 -0.50 -4.34", "Al -3.44 3.74 -4.29", "Al -3.43 -2.61 -2.20", "Al -3.43 -0.49 -4.26", "Ru 3.94 -0.49 -2.24", "Ru 1.02 -2.58 -4.28", "Ru -1.94 5.82 -4.31", "Ru -4.87 -0.47 -2.19", "Ru -4.94 3.69 -2.20", "Ru -1.94 -2.58 -4.27"]}, "run_times": ["the ground state of a slab in VASP, in PBEsol and then RPBE and then r²SCAN (69 atoms): 916 s on 16 vCPUs (Intel Xeon).", "a core hole of a slab in VASP, in PBEsol and then RPBE and then r²SCAN, 9 runs (69 atoms): 889 to 1,147 s each on 16 vCPUs (AMD EPYC, Intel Xeon)."]}